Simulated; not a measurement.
{"formula": "Na3PS4", "space_group": "P-42_1c", "property": "relaxed structure and ground state", "method": {"name": "rev-vdW-DF2", "program": "VASP 6.6.1", "in_general": "The crystal is relaxed with density functional theory in VASP, a plane-wave PAW code, using rev-vdW-DF2, a nonlocal van der Waals functional, with spin. DFT starts from a learned potential's guess (PET-MAD or PET-OMat) where that lies near the starting structure, and from the starting structure too where the guess goes far. A few collinear magnetic orders are tried wherever a moment survives, and the relaxation keeps the starting symmetry unless such an order lowers it. All this is at 0 K, for perfectly ordered crystals, without zero-point energy, spin–orbit coupling or a Hubbard U. VASP gives the energies, forces and stresses, and our own optimiser moves the atoms and the cell, with the stress corrected for the finite cutoff."}, "structure": {"cell": {"a": 6.918, "c": 7.051}, "sites": [["Na", "2a", 0, 0, 0], ["Na", "4d", 0, 0.5, 0.0763], ["P", "2b", 0, 0, 0.5], ["S", "8e", 0.1541, 0.1919, 0.332]], "relaxed_in": "rev-vdW-DF2", "starting_structure": "a measured one from the Crystallography Open Database", "before_relaxation": {"space_group": "P-42_1c", "cell": {"a": 6.959, "c": 7.083}, "sites": [["Na", "2a", 0, 0, 0], ["Na", "4d", 0, 0.5, 0.0719], ["P", "2b", 0, 0, 0.5], ["S", "8e", 0.1545, 0.1859, 0.3339]]}}, "values": {"volume_Å3_per_atom": 21.09, "density_g_per_cm3": 2.25, "formation_energy_eV_per_atom": -0.939, "band_gap_eV": 2.12, "least_direct_gap_eV": 2.12, "magnetic_order": "none"}, "measured": ["Measured at 300 K: a = 6.959 Å and c = 7.083 Å (Nishimura et al., Journal of Materials Chemistry A, 2017; COD 7229732). The relaxed volume is 1.6% smaller. In the measured cell, the relaxed fractional coordinates put every atom within 0.05 Å of its measured place."], "notes_on_the_results": {"notes": ["Relaxed Na₃PS₄: space group P-42_1c, 16 atoms in the primitive cell, 21.09 Å³ per atom, 2.25 g/cm³", "Neighbours: Na1 has 8 S (4 at 2.89 and 4 at 3.42 Å) [NaS₈ triangular dodecahedron]. Na2 has 6 S (2 at 2.81, 2 at 2.94 and 2 at 2.99 Å). P has 4 S at 2.07 Å. S has 1 P at 2.07 Å and 5 Na (4 at 2.81 to 2.99 and 1 at 3.42 Å). The shortest Na–Na distance is 3.50 Å and Na–P 3.50 Å.", "Formation energy: −0.939 eV per atom, from bcc Na (space group Im-3m), black P (space group Cmce; measured enthalpies usually start from red P or else from white P, which lies higher) and orthorhombic S₈ (space group Fddd).", "Magnetism: no moments survive from a start with parallel spins.", "Band gap (rev-vdW-DF2): 2.12 eV, direct, at Γ."]}, "run_times": {"this_calculation": ["VASP, rev-vdW-DF2 single point, 2 runs (16 atoms): 29 s (3×3×3 k-mesh, spin-polarised, light settings) and 80 s (54 k-points) on 32 vCPUs (AMD EPYC).", "The learned potential PET-OMat, finite-difference Hessian to precondition DFT's relaxation (16 atoms): 10 s on 4 vCPUs (AMD EPYC).", "VASP, rev-vdW-DF2 relaxation (16 atoms, 3×3×3 k-mesh, 3 steps): 88 s on 32 vCPUs (AMD EPYC).", "VASP, rev-vdW-DF2 single point with band energies (16 atoms, 36 k-points, bands at 45 k-points): 56 s on 32 vCPUs (AMD EPYC).", "Together these used 2.3 vCPU-hours."]}}